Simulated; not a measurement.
{"property": "formation energy and charge levels of a defect in a 2D semiconductor or insulator", "host": "monolayer WS₂ (2H) under 2% biaxial tension", "formula": "WS2", "defect": "an interstitial of H inside the layer", "symbol": "H_i", "series": ["Interstitials in monolayer WS₂ under 2% biaxial tension, with what is put in changing", "H_i in monolayer WS₂, with the biaxial strain changing"], "method": "Plane-wave PAW DFT in our DFT code, on a free-standing monolayer that repeats only in its plane, with no symmetry and no vibrations. r²SCAN+rVV10 made 63 rough relaxations in a cell of 48 sites at one k-point, from different sites, remade bonds, random moves and net spins, and from the lowest neutral shapes among 120 relaxations in a learned potential. The search had no starts from the learned potential PET-MAD. In 3,051 other cases its starts gave a neutral form over 0.1 eV (4% of a typical gap) below the other first starts' in 1.0%, and such a form of another defect in 2.4%. That test covered only neutral states. r²SCAN+rVV10 relaxed the lowest few at each charge in the main cell of 108 sites at Γ, and HSE06, which has no dispersion here, relaxed the lowest few of those, and each charge's shape at the next. r²SCAN+rVV10 also tried HSE06's lowest. rev-vdW-DF2 relaxed only r²SCAN+rVV10's lowest, or failing that HSE06's. Each of these three functionals has its own lattice, which is strained and held. Forces were brought under 0.025 eV/Å. The charges from −2 to +2 were tried. The screened hybrid is a single point on HSE06's structure. It is r²SCAN with a share of exact exchange that follows the sheet's calculated screening, from 6% at short range to 100% at long range. Spin–orbit coupling is only in the values that name it, which are single points with any moment along the normal. Each listed charge's lowest state in the main cell was tested by our DFT code's search for lower electronic states. A charged cell is corrected to a lone defect by our own form of the dielectric-slab correction (after Komsa and others, Phys. Rev. X 4, 031044), with r²SCAN+rVV10's static polarisabilities and the far atoms' potentials.", "lab_check_and_known_error": "This kind missed its lab check for levels, sites and ionisation energies, and passed it for the type of doping. The levels were measured by tunnelling in Mo and W dichalcogenides on substrates, while these sheets are free, and are themselves uncertain by 0.1 to 0.35 eV. With spin–orbit shifts added, HSE06's one-electron levels missed 21 measured depths by 0.30 eV on average (14% of the gap, against a mark of 10%), mostly by being shallower, and ordered 87% of clearly different pairs rightly. Its charge transition levels missed 12 by 0.29 eV (15%), the screened hybrid's by 0.27 (14%), and both ordered only 55% rightly. HSE06 had the measured type of doping in 24 of 26 cases, and the site, shape or spin in 10 of 14, some of them measured on thicker crystals, and two hosts' ionisation energies missed by 3% on average. Before doubtful measurements were set aside those were 25 of 29, 10 of 15 and, for three hosts, 6%. No formation energy was checked against a measurement. In r²SCAN+rVV10, and mostly in Mo and W dichalcogenides, a cell about twice as large moved formation energies and levels by 0.02 eV on average (under 1% of the mean energy or gap), though a shallow carrier's can move by 0.2. In that functional VASP repeated 49 formation energies to 0.02 eV on average (0.7% of their mean size), and 99 levels to under 0.01 eV (0.3% of the gap). In 59 cases from across this kind, a search with three times the starts found an HSE06 state that was over 0.1 eV lower (4% of a typical gap) at 10 of 195 charges, by up to 0.85 eV, though at none in a Mo or W dichalcogenide.", "definitions": "A defect counts as named while its guests stay near their sites and no other atom leaves its own by most of a bond. Other defects of the same atoms, such as swaps, weren't searched in full. Charge transition levels are thermodynamic, between the lowest shapes and spins found at each charge, and include the weakly screened energy of charging a sheet in vacuum. Of the band gaps, only the screened hybrid's and G₀W₀'s have that energy too, so a level just beyond another method's edge (a negative depth) can be inside a free sheet's gap. The screened hybrid's depths can be a few tenths of an eV too large, as its gap is mostly wider than G₀W₀'s and lacks spin–orbit coupling. A substrate or a dielectric would narrow the gap, and make donors and acceptors shallower. A carrier spreads over the cell if its mean weight on the outer half of the atoms is over 60% of that on all. A charge that is only such a carrier isn't counted, and a method that doesn't hold a charge has no value for its levels. A defect that is positive at mid-gap acts as a donor, and one that is negative as an acceptor, while a neutral one may still be a deep trap. There two charges are given where a level lies within 0.1 eV, and a neutral defect's spread carrier counts as given up. The screening length is 2π times the in-plane polarisability. One-electron levels are Kohn–Sham eigenvalues above that method's valence band, aligned by the far atoms with no charge correction. They're among the ten bands on either side of the last filled one, less those that spread over the cell. Without spin or spin–orbit coupling each holds two electrons. HSE06's solid reservoirs have r²SCAN+rVV10's cells, which are scaled to its own minimum unless they hold layers, chains or molecules. In a limit that is rich in one of the host's elements, the monolayer sets the other's, and no further compound is considered. A method in which the monolayer is unstable against its elements has no such limits. Heights count from the bent sheet, and nearest atoms are in Å from the defect's middle, with z along the normal. Moments are Hirshfeld's. A small v is a vacancy.", "notes": ["At the charge +2, r²SCAN+rVV10 didn't hold a further hole at the defect.", "At the charge -1, r²SCAN+rVV10 didn't hold a further electron at the defect.", "At the charge -2, r²SCAN+rVV10 didn't hold a further electron at the defect."], "host_values": {"lattice_constants_Å": {"HSE06": [3.222], "r²SCAN+rVV10": [3.233], "rev-vdW-DF2": [3.237]}, "bonds_in_HSE06_Å": {"W–S": [2.41]}, "band_gap_eV": {"HSE06": 1.87, "screened hybrid": 2.42, "r²SCAN+rVV10": 1.47, "rev-vdW-DF2": 1.45, "r²SCAN+rVV10 with spin–orbit coupling": 1.43}, "valence_band_from_the_vacuum_eV": {"HSE06": -6.02, "screened hybrid": -6.32, "r²SCAN+rVV10": -5.82, "rev-vdW-DF2": -5.87, "r²SCAN+rVV10 with spin–orbit coupling": -5.79}, "static_screening_length_in_r²SCAN+rVV10_Å": 39.2, "formation_energy_eV_per_formula_unit": {"HSE06": -2.7, "r²SCAN+rVV10": -2.51, "rev-vdW-DF2": -2.45}}, "formation_energy_when_neutral_eV": {"caution": "Some of these results are doubtful; see the notes after them.", "from H₂ gas": {"HSE06": 1.86, "r²SCAN+rVV10": 1.7, "rev-vdW-DF2": 1.69}, "notes_on_the_results": {"caution": ["The defect overlaps its images, so this value depends on the cell's size. In r²SCAN+rVV10 it moves by +0.22 eV from Γ to the zone's boundary. In r²SCAN+rVV10 and rev-vdW-DF2 a carrier spreads over the cell, unlike in HSE06."]}}, "energy_released_as_the_free_neutral_atom_joins_the_sheet_eV": {"HSE06": 0.41, "r²SCAN+rVV10": 0.63, "rev-vdW-DF2": 0.74}, "charge_with_the_Fermi_level_at_mid_gap": {"HSE06": "+1", "screened hybrid": "+1", "r²SCAN+rVV10": "+1", "rev-vdW-DF2": "+1"}, "charges_stable_within_the_gap": {"HSE06": [1, 0], "screened hybrid": [1, 0]}, "charge_transition_levels": [{"transition": "(+1/0)", "caution": "Some of these results are doubtful; see the notes after them.", "from_the_vacuum_eV": {"HSE06": -4.73, "screened hybrid": -4.75, "r²SCAN+rVV10": -4.84, "rev-vdW-DF2": -4.9, "r²SCAN+rVV10 with spin–orbit coupling": -4.85}, "above_the_valence_band_eV": {"HSE06": 1.29, "screened hybrid": 1.57, "r²SCAN+rVV10": 0.98, "rev-vdW-DF2": 0.97, "r²SCAN+rVV10 with spin–orbit coupling": 0.94}, "below_the_conduction_band_eV": {"HSE06": 0.58, "screened hybrid": 0.85, "r²SCAN+rVV10": 0.49, "rev-vdW-DF2": 0.48, "r²SCAN+rVV10 with spin–orbit coupling": 0.49}, "notes_on_the_results": {"caution": ["The defect overlaps its images, so this value depends on the cell's size. In r²SCAN+rVV10 it moves by +0.21 eV from Γ to the zone's boundary. In r²SCAN+rVV10, rev-vdW-DF2 and r²SCAN+rVV10 with spin–orbit coupling a carrier spreads over the cell, unlike in HSE06."]}}], "agreement_of_the_methods": "HSE06, r²SCAN+rVV10 and rev-vdW-DF2 agree on the sign of the formation energy from the elements, and span 0.17 eV, or 9% of the largest. HSE06, screened hybrid, r²SCAN+rVV10 and rev-vdW-DF2 agree on its charge at mid-gap. From the vacuum, the 4 functionals' (+1/0) levels span 0.17 eV, or 9% of HSE06's gap.", "states": [{"charge": 1, "method": "HSE06", "net_spin_μB": 0, "structure": "One H lies in the sheet's middle plane, in a hollow, with 3 W at 1.89 Å.", "Bader_charges_e": ["H -0.36"], "one_electron_levels_in_the_gap_eV": {"HSE06": [], "r²SCAN+rVV10 with spin–orbit coupling": []}, "charge_correction_eV": 0.75, "nearest_atoms": ["H 0.00 0.00 0.00", "W 1.63 -0.94 0.00", "W 0.00 1.88 0.00", "W -1.63 -0.94 0.00", "S 1.64 0.95 -1.55", "S 0.00 -1.90 -1.55", "S -1.64 0.95 -1.55", "S 1.64 0.95 1.55", "S -1.64 0.95 1.55", "S 0.00 -1.90 1.55"]}, {"charge": 0, "method": "HSE06", "net_spin_μB": 1, "structure": "One H lies in the sheet's middle plane, bridging two atoms, with 3 W at 1.83 (×2) and 2.17 Å.", "largest_moments_μB": ["W 0.62", "W 0.06", "W 0.06"], "Bader_charges_e": ["H -0.31"], "one_electron_levels_in_the_gap_eV": {"HSE06": ["1.04: up, filled, 63% on W, 29% on S, 8% on H"], "r²SCAN+rVV10 with spin–orbit coupling": []}, "nearest_atoms": ["H 0.00 0.00 0.00", "W 1.60 -0.89 0.00", "W -1.60 -0.89 0.00", "W 0.00 2.17 0.00", "S 0.00 -1.84 -1.57", "S 0.00 -1.84 1.56", "S 1.59 1.05 1.52", "S 1.59 1.05 -1.52", "S -1.59 1.05 1.52", "S -1.59 1.05 -1.52", "W 0.00 -3.66 0.00"], "next_states_found": [{"higher_by_eV": {"HSE06": 0.04}, "net_spin_μB": 1, "structure": "One H lies in the sheet's middle plane, in a hollow, with 3 W at 1.90 Å."}]}], "run_times": ["r²SCAN+rVV10 single point in our DFT code (48 atoms): 14 s on 4 vCPUs (AMD EPYC).", "r²SCAN+rVV10 rough relaxations of the search, up to eight in turn, in our DFT code, 15 runs (49 atoms): 31 to 1,930 s each on 4 vCPUs (AMD EPYC 9755).", "relaxations with a learned potential, and not DFT (49 atoms): 7 s on one shared H100.", "r²SCAN+rVV10 single point in our DFT code, 4 runs (108 to 109 atoms): 74 to 159 s each on 16 vCPUs (AMD EPYC 9755, Intel Xeon, Intel Xeon Platinum 8488C).", "r²SCAN+rVV10 relaxation in our DFT code, 9 runs (109 atoms): 84 to 405 s each on 16 vCPUs (AMD EPYC 9755, Intel Xeon 6975P-C).", "HSE06 single point in our DFT code (108 atoms): 10 s on one H200.", "HSE06 relaxation in our DFT code, 4 runs (109 atoms): 15 to 59 s each on one H100.", "HSE06 search for a lower electronic state in our DFT code, 3 runs (109 atoms): 40 to 54 s each on one H100.", "r²SCAN+rVV10 search for a lower electronic state in our DFT code, 2 runs (109 atoms): 476 to 526 s each on 16 vCPUs (AMD EPYC 9755, Intel Xeon 6975P-C).", "screened hybrid single point in our DFT code (108 atoms): 886 s on 16 vCPUs (AMD EPYC 9755).", "screened hybrid single point with a search for a lower electronic state in our DFT code, 2 runs (109 atoms): 87 to 108 s each on one H100.", "rev-vdW-DF2 single point in our DFT code (108 atoms): 44 s on 16 vCPUs (Intel Xeon).", "rev-vdW-DF2 relaxation with a search for a lower electronic state in our DFT code, 2 runs (109 atoms): 126 to 409 s each on 16 vCPUs (Intel Xeon Platinum 8375C, Intel Xeon Platinum 8488C).", "r²SCAN+rVV10 spin–orbit single point in our DFT code (108 atoms): 17 s on one H100.", "r²SCAN+rVV10 spin–orbit single point with a search for a lower electronic state in our DFT code, 2 runs (109 atoms): 18 to 40 s each on one H100."]}